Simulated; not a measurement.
{"formula": "CdNiCl4", "space_group": "C2/m", "property": "relaxed structure and formation energy", "method": {"name": "r²SCAN+U+rVV10 (U = 2.4 eV on Ni)", "program": "dft", "known_error": "On oxides and halides with a U in our tests, it missed measured formation enthalpies by 0.03 eV per atom and volumes by 2% on average. Its competing phases and elements may have used any of our builds. Put on one zero, their energies agreed within 0.13 meV per atom in nine of ten, but about one magnetic run in fifty ended in another state."}, "notes": ["A learned potential took the relaxation's first steps, and DFT finished it. No distortion of lower symmetry was looked for, except any that an order of spins or orbitals brings, so the crystal may be unstable against one.", "The hull is built from a list of measured and predicted phases of these elements, in the same method. Most of those were relaxed by a learned potential and then loosely by DFT, which in a few left the potential's cell as it was.", "The energies of the metals with a U, and of O₂, F₂ and Cl₂, each have a shift that is fitted to measured formation enthalpies.", "A label such as Cl1 counts that element's sites, in the structure's order.", "The formation energy is relative to hcp Cd, Ni's fitted energy and Cl₂'s fitted energy.", "Our list of phases has no other structure of this formula, so none was compared.", "Its gap is called direct or indirect in the zone of the magnetic cell, which is twice as large as the crystal's primitive cell and folds its bands.", "In our tests on five chlorides and bromides, the gap in r²SCAN with a U was up to 1.5 eV too narrow.", "r²SCAN+U+rVV10 can choose the wrong magnetic order, or give one to a crystal that really has none."], "values": {"formation_energy_eV_per_atom": -1.174, "energy_above_hull_meV_per_atom": 23, "band_gap_eV": 3.35, "gap_is_direct": false, "least_direct_gap_eV": 3.44, "density_g_per_cm3": 3.9, "volume_Å3_per_atom": 22.23, "magnetic_order": "antiferromagnetic", "kind_of_order_is_decided_in_this_method": true, "net_moment_μB_per_formula_unit": 0.0, "dimensions_of_bonding": 2, "is_polar": false, "nearest_neighbours_Å": {"Ni–Cl": 2.42, "Cd–Cl": 2.61}, "neighbours": {"Cd": "6 Cl (4 at 2.61 and 2 at 2.62 Å) [CdCl₆ octahedron, angles 83 to 97°]", "Ni": "6 Cl (2 at 2.42 and 4 at 2.44 Å) [NiCl₆ octahedron, angles 84 to 96°]", "Cl1": "2 Ni at 2.44 Å and 1 Cd at 2.62 Å", "Cl2": "1 Ni at 2.42 Å and 2 Cd at 2.61 Å"}, "shortest_distances_of_other_pairs_Å": {"Cd–Cd": 3.62, "Ni–Ni": 3.62, "Cd–Ni": 3.68}, "lowest_mixture_of_other_formulas": [{"formula": "CdCl2", "space_group": "R-3m", "share_of_atoms": 0.5, "formation_energy_eV_per_atom": -1.354, "structure_is_from": "the Materials Project"}, {"formula": "NiCl2", "space_group": "R-3m", "share_of_atoms": 0.5, "formation_energy_eV_per_atom": -1.039, "structure_is_from": "the Materials Project"}], "energy_above_that_mixture_meV_per_atom": 23}, "structure": {"cell": {"a": 11.726, "b": 3.621, "c": 6.399, "beta": 100.92}, "sites": [["Cd", "2a", 0, 0, 0], ["Ni", "2d", 0, 0.5, 0.5], ["Cl", "4i", 0.1165, 0, 0.3925], ["Cl", "4i", 0.377, 0, 0.1503]], "relaxed_in": "r²SCAN+U+rVV10 (U = 2.4 eV on Ni)", "before_relaxation": {"source": "a calculated one from the Alexandria database", "space_group": "C2/m", "cell": {"a": 12.895, "b": 3.67, "c": 6.489, "beta": 101.55}, "sites": [["Cd", "2a", 0, 0, 0], ["Ni", "2d", 0, 0.5, 0.5], ["Cl", "4i", 0.1048, 0, 0.3979], ["Cl", "4i", 0.3888, 0, 0.153]]}}, "notes_on_the_results": {"notes": ["Through its 6 Cl, Cd shares edges with 2 Cd and 4 Ni. Through its 6 Cl, Ni shares edges with 4 Cd and 2 Ni.", "The strongest bonds, judged by their lengths, form layers, and the shortest contact between those is Cl–Cl at 3.65 Å.", "Occupations of the d shells' natural orbitals, out of 1 for each spin, with U = 2.4 eV on Ni: Ni, majority 1.00 × 5 and minority 1.00 × 3, 0.17 × 2."]}, "run_times": {"relaxation_and_ground_state": ["The learned potential PET-OMat, first guess at the structure, which DFT may not use (6 atoms): 11 s on 4 vCPUs (AMD EPYC).", "r²SCAN+U+rVV10 single point, 10 runs: from 7 s (6 atoms, 48 k-points, spin-polarised, light settings) to 29 s (12 atoms, 24 k-points, spin-polarised, light settings) on 4 vCPUs (Intel Xeon), summing to 2.9 min.", "r²SCAN+U+rVV10 single point, 5 runs (spin-polarised, light settings): from 8 s (12 atoms, 64 k-points) to 16 s (24 atoms, 32 k-points) on 16 vCPUs (Intel Xeon), summing to 57 s.", "r²SCAN+U+rVV10 relaxation, 5 runs (spin-polarised): from 8 s (6 atoms, 80 k-points, 2 steps) to 13 s (6 atoms, 288 k-points, 2 steps) on 16 vCPUs (Intel Xeon), summing to 54 s.", "r²SCAN+U+rVV10 single point with band energies, 3 runs (12 atoms, 144 k-points, spin-polarised): from 16 s (bands at 15 k-points) to 28 s (bands at 51 k-points) on 16 vCPUs (Intel Xeon), summing to 65 s.", "Together these used 59 vCPU-minutes."]}}